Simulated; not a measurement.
{"formula": "Cs3Nd2TbTe6", "space_group": "C2/m", "property": "band gap", "method": {"name": "HSE06, without phonons or spin–orbit coupling, but for the values that name the coupling", "program": "our DFT code", "known_error": "In our tests on six semiconductors with 4f electrons in the core, HSE06's gap was narrower than the measured one, mostly an edge of absorption, by 0.35 eV on average and by up to 0.6."}, "notes": ["HSE06's band edges were sought on its k-mesh, at points where the ground state's bands lie at or near their edges, and where its own levels pointed to a narrower gap. So a place that symmetry doesn't fix is usually taken from those bands, and is only rough.", "Real 4f levels can lie within the gap, and absorb light below it.", "Coordinates of k are in the reciprocal axes of the conventional cell.", "The remaining notes are on the crystal's structure and ground state.", "Nd and Tb are calculated as trivalent, with their 4f electrons held in the core, so those moments and levels are left out. Their PAW files are pslibrary's, regenerated with an added f projector that was set by agreement with VASP.", "The ground state's values with spin–orbit coupling are our DFT code's without it, plus the changes that VASP finds in r²SCAN, since our DFT code can't add it with our PAW files that hold 4f electrons in the core."], "caution": "The crystal's structure or ground state is in some doubt; see the notes after the results.", "structure": {"cell": {"a": 7.942, "b": 13.756, "c": 9.26, "beta": 106.61}, "sites": [["Cs", "2a", 0, 0, 0], ["Cs", "4g", 0, 0.3308, 0], ["Nd", "4h", 0, 0.1664, 0.5], ["Tb", "2d", 0, 0.5, 0.5], ["Te", "4i", 0.2389, 0, 0.6962], ["Te", "8j", 0.2283, 0.3367, 0.695]], "relaxed_in": "r²SCAN+rVV10", "starting_structure": "a calculated one from the Alexandria database"}, "values": {"band_gap_eV": 1.88, "gap_type": "indirect", "valence_top_at": "Γ", "conduction_bottom_at": "zone-boundary point k = (0, 1, 0)", "least_direct_gap_eV": 2.44, "least_direct_gap_at": "near k = (0.51, 0.31, −0.45)", "band_gap_with_spin_orbit_eV": 1.59, "least_direct_gap_with_spin_orbit_eV": 2.32}, "ground_state": {"method": "r²SCAN+rVV10", "program": "our DFT code", "energy_above_hull_meV_per_atom": 2, "band_gap_eV": 1.5, "band_gap_with_spin_orbit_eV": 1.21, "magnetic_order_without_4f_moments": "none"}, "notes_on_the_results": {"notes": ["The gap with spin–orbit coupling is HSE06's, less the 0.29 eV that the coupling takes from the gap in VASP's r²SCAN on this structure. That is only an estimate, and may be too wide, since VASP's band edges weren't searched for. The least direct gap with it is estimated in the same way. The coupling can't be added in our DFT code, since our PAW files with 4f electrons in the core are only scalar-relativistic.", "The remaining notes are on the crystal's structure and ground state.", "The ground state's band edges weren't searched for again with spin–orbit coupling, so its gap with that may be too wide."]}, "run_times": {"this_property": ["Our DFT code, HSE06 single point with band energies (12 atoms, 3×3×3 k-mesh, bands at 8 k-points): 8.8 min on 16 vCPUs (Intel Xeon)."]}}